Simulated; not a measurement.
{"series": "Ions by the loss of NH2 from Mo(NtBu)ₙ(NH2)2, in the gas", "what_changes": "the number of NtBu ligands, n", "about": "These values are gathered from the members' own records, and the series may have further members that aren't given here. A pair of members is compared in the methods that have both. The methods disagree on it if two put it in opposite orders, each by more than any stated margin, and it's otherwise too close to tell if one is within that margin. Signs are counted likewise. A percentage is null where the mean size is within the margin. Agreement between methods doesn't show that they're right.", "quantities": [{"quantity": "the threshold at 0 K of dissociative attachment, with the electron on what is lost, in eV", "methods_and_checks": ["A threshold is the least energy that an electron has to bring for the parts at rest, with no barrier or resonance calculated, and a negative one means that the step gives out energy. Single points in PySCF, in a triple-zeta basis with diffuse functions (quadruple zeta for CCSD(T)), on ωB97X-D3(BJ) structures, with a shared spin–orbit shift and, unless the value is vertical, zero-point energy. A member may never have been made. Each ion has the lowest form that any start reached. Other isomers weren't searched for, and may lie lower. Thresholds of attachment aren't checked against measurements."], "members": [{"member": "e⁻ + Mo(NH2)2 → Mo(NH2) + NH2⁻", "note": "Mo(NH2) keeps 1 imaginary mode, of up to 197i cm⁻¹, which pushing the atoms that way didn't remove.", "ωB97M-V": 2.93, "PBE0-D3(BJ)": 2.99, "r²SCAN-D4": 2.95, "B2GP-PLYP-D3(BJ)": 3.02, "CCSD(T)": 2.97}, {"member": "e⁻ + Mo(NtBu)(NH2)2 → Mo(NtBu)(NH2) + NH2⁻", "note": "The methods disagree on the spin of Mo(NtBu)(NH2)2: the triplet is lower in PBE0-D3(BJ) and r²SCAN-D4, by up to 0.17 eV. The relaxed Mo(NtBu)(NH2)2 is taken as the singlet in every method.", "ωB97M-V": 2.83, "PBE0-D3(BJ)": 2.67, "r²SCAN-D4": 2.67, "B2GP-PLYP-D3(BJ)": 2.99}, {"member": "e⁻ + Mo(NtBu)2(NH2)2 → Mo(NtBu)2(NH2) + NH2⁻", "ωB97M-V": 2.88, "PBE0-D3(BJ)": 3.02, "r²SCAN-D4": 3.01, "B2GP-PLYP-D3(BJ)": 3.12}], "agreement": {"margin": 0.05, "all methods": {"on_each_member's_sign": {"agree": 3, "disagree": 0}, "on_each_pair's_order": {"agree": 0, "disagree": 0, "too_close_to_tell": 3}}, "PBE0-D3(BJ) against ωB97M-V": {"on_each_member's_sign": {"agree": 3, "disagree": 0}, "on_each_pair's_order": {"agree": 1, "disagree": 0, "too_close_to_tell": 2}, "mean_difference": 0.0133, "mean_absolute_difference_as_percent_of_the_mean_size": 4.2, "mean_absolute_difference_in_changes_between_members_as_percent_of_their_mean_size": 300.0}, "r²SCAN-D4 against ωB97M-V": {"on_each_member's_sign": {"agree": 3, "disagree": 0}, "on_each_pair's_order": {"agree": 1, "disagree": 0, "too_close_to_tell": 2}, "mean_difference": -0.00333, "mean_absolute_difference_as_percent_of_the_mean_size": 3.6, "mean_absolute_difference_in_changes_between_members_as_percent_of_their_mean_size": 290.0}, "B2GP-PLYP-D3(BJ) against ωB97M-V": {"on_each_member's_sign": {"agree": 3, "disagree": 0}, "on_each_pair's_order": {"agree": 0, "disagree": 0, "too_close_to_tell": 3}, "mean_difference": 0.163, "mean_absolute_difference_as_percent_of_the_mean_size": 5.7, "mean_absolute_difference_in_changes_between_members_as_percent_of_their_mean_size": 150.0}}}, {"quantity": "the threshold at 0 K of dissociative ionisation, in eV", "methods_and_checks": ["A threshold is the least energy that an electron has to bring for the parts at rest, with no barrier or resonance calculated, and a negative one means that the step gives out energy. Single points in PySCF, in a triple-zeta basis with diffuse functions (quadruple zeta for CCSD(T)), on ωB97X-D3(BJ) structures, with a shared spin–orbit shift and, unless the value is vertical, zero-point energy. A member may never have been made. Each ion has the lowest form that any start reached. Other isomers weren't searched for, and may lie lower. The check that follows covers only the members that are marked as within it. On 16 measured thresholds of dissociative ionisation (of halomethanes, three hydrides and three carbonyls), ωB97M-V is off by a mean of 0.25 eV (2.1%), which passes the limit of 3% that was set beforehand, as do its trends."], "members": [{"member": "e⁻ + Mo(NH2)2 → Mo(NH2)⁺ + NH2 + 2 e⁻", "ωB97M-V": 10.34, "PBE0-D3(BJ)": 10.3, "r²SCAN-D4": 10.26, "B2GP-PLYP-D3(BJ)": 10.39, "CCSD(T)": 10.4}, {"member": "e⁻ + Mo(NtBu)(NH2)2 → Mo(NtBu)(NH2)⁺ + NH2 + 2 e⁻", "note": "The methods disagree on the spin of Mo(NtBu)(NH2)2: the triplet is lower in PBE0-D3(BJ) and r²SCAN-D4, by up to 0.17 eV. The relaxed Mo(NtBu)(NH2)2 is taken as the singlet in every method. In the reference determinant of B2GP-PLYP-D3(BJ), Mo(NtBu)(NH2)⁺ is a mixture of spins (⟨S²⟩ is 2.29, against 2.00 for a pure triplet), which makes B2GP-PLYP-D3(BJ) less sure.", "ωB97M-V": 10.08, "PBE0-D3(BJ)": 9.73, "r²SCAN-D4": 9.68, "B2GP-PLYP-D3(BJ)": 10.21}, {"member": "e⁻ + Mo(NtBu)2(NH2)2 → Mo(NtBu)2(NH2)⁺ + NH2 + 2 e⁻", "ωB97M-V": 10.27, "PBE0-D3(BJ)": 10.1, "r²SCAN-D4": 10.03, "B2GP-PLYP-D3(BJ)": 10.01}], "agreement": {"margin": 0.05, "all methods": {"on_each_member's_sign": {"agree": 3, "disagree": 0}, "on_each_pair's_order": {"agree": 2, "disagree": 1}}, "PBE0-D3(BJ) against ωB97M-V": {"on_each_member's_sign": {"agree": 3, "disagree": 0}, "on_each_pair's_order": {"agree": 3, "disagree": 0}, "mean_difference": -0.187, "mean_absolute_difference_as_percent_of_the_mean_size": 1.8, "mean_absolute_difference_in_changes_between_members_as_percent_of_their_mean_size": 119.2}, "r²SCAN-D4 against ωB97M-V": {"on_each_member's_sign": {"agree": 3, "disagree": 0}, "on_each_pair's_order": {"agree": 3, "disagree": 0}, "mean_difference": -0.24, "mean_absolute_difference_as_percent_of_the_mean_size": 2.3, "mean_absolute_difference_in_changes_between_members_as_percent_of_their_mean_size": 123.1}, "B2GP-PLYP-D3(BJ) against ωB97M-V": {"on_each_member's_sign": {"agree": 3, "disagree": 0}, "on_each_pair's_order": {"agree": 2, "disagree": 1}, "mean_difference": -0.0267, "mean_absolute_difference_as_percent_of_the_mean_size": 1.4, "mean_absolute_difference_in_changes_between_members_as_percent_of_their_mean_size": 150.0}}}, {"quantity": "the threshold at 0 K of dissociative attachment, with the electron on what remains, in eV", "methods_and_checks": ["A threshold is the least energy that an electron has to bring for the parts at rest, with no barrier or resonance calculated, and a negative one means that the step gives out energy. Single points in PySCF, in a triple-zeta basis with diffuse functions (quadruple zeta for CCSD(T)), on ωB97X-D3(BJ) structures, with a shared spin–orbit shift and, unless the value is vertical, zero-point energy. A member may never have been made. Each ion has the lowest form that any start reached. Other isomers weren't searched for, and may lie lower. Thresholds of attachment aren't checked against measurements."], "members": [{"member": "e⁻ + Mo(NH2)2 → Mo(NH2)⁻ + NH2", "ωB97M-V": 2.99, "PBE0-D3(BJ)": 3.13, "r²SCAN-D4": 3.08, "B2GP-PLYP-D3(BJ)": 3.15, "CCSD(T)": 3.0}, {"member": "e⁻ + Mo(NtBu)(NH2)2 → Mo(NtBu)(NH2)⁻ + NH2", "note": "The methods disagree on the spin of Mo(NtBu)(NH2)2: the triplet is lower in PBE0-D3(BJ) and r²SCAN-D4, by up to 0.17 eV. The relaxed Mo(NtBu)(NH2)2 is taken as the singlet in every method. In the reference determinant of B2GP-PLYP-D3(BJ), Mo(NtBu)(NH2)⁻ is a mixture of spins (⟨S²⟩ is 2.31, against 2.00 for a pure triplet), which makes B2GP-PLYP-D3(BJ) less sure.", "ωB97M-V": 2.6, "PBE0-D3(BJ)": 2.62, "r²SCAN-D4": 2.68, "B2GP-PLYP-D3(BJ)": 2.85}, {"member": "e⁻ + Mo(NtBu)2(NH2)2 → Mo(NtBu)2(NH2)⁻ + NH2", "ωB97M-V": 2.32, "PBE0-D3(BJ)": 2.58, "r²SCAN-D4": 2.59, "B2GP-PLYP-D3(BJ)": 2.71}], "agreement": {"margin": 0.05, "all methods": {"on_each_member's_sign": {"agree": 3, "disagree": 0}, "on_each_pair's_order": {"agree": 2, "disagree": 0, "too_close_to_tell": 1}}, "PBE0-D3(BJ) against ωB97M-V": {"on_each_member's_sign": {"agree": 3, "disagree": 0}, "on_each_pair's_order": {"agree": 2, "disagree": 0, "too_close_to_tell": 1}, "mean_difference": 0.14, "mean_absolute_difference_as_percent_of_the_mean_size": 5.3, "mean_absolute_difference_in_changes_between_members_as_percent_of_their_mean_size": 35.8}, "r²SCAN-D4 against ωB97M-V": {"on_each_member's_sign": {"agree": 3, "disagree": 0}, "on_each_pair's_order": {"agree": 3, "disagree": 0}, "mean_difference": 0.147, "mean_absolute_difference_as_percent_of_the_mean_size": 5.6, "mean_absolute_difference_in_changes_between_members_as_percent_of_their_mean_size": 28.4}, "B2GP-PLYP-D3(BJ) against ωB97M-V": {"on_each_member's_sign": {"agree": 3, "disagree": 0}, "on_each_pair's_order": {"agree": 3, "disagree": 0}, "mean_difference": 0.267, "mean_absolute_difference_as_percent_of_the_mean_size": 10.1, "mean_absolute_difference_in_changes_between_members_as_percent_of_their_mean_size": 34.3}}}]}